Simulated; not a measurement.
{"formula": "AgCuGa2Se4", "space_group": "I-4", "property": "point defect", "of": {"defect": "Se vacancy"}, "method": {"name": "HSE06 supercell at one k-point, with the atoms held where r²SCAN left them after a search in PBEsol, and corrected for its size", "program": "VASP 6.6.1, with our DFT code for the band gap and the permittivities, and pydefect 0.10.1 for the correction", "known_error": "Seven anion vacancies' levels were 0.5 eV from measured ones on average."}, "notes": ["Charges from +2 to −2 were calculated, in a supercell of 48 atoms whose images lie 10.7 Å apart. There, at one mean-value k-point, away from Γ, VASP relaxed 14 defect structures with PBEsol, and then, with r²SCAN, the best at each charge that the defect held. A relaxation stops, often at its first step in the second functional, once it is predicted to gain under 4 meV more in the first or 8 meV in the second, and that gain is counted. One that runs out of steps may have up to 50 meV left. The size correction (after Kumagai and Oba) uses a static permittivity of 11.4 to 11.9 by axis.", "VASP then ran HSE06 on six of the defect's structures and on the perfect cell, with the atoms held. Those are the states that were stable in r²SCAN or might become so, and the hybrid hasn't tested any other charge. The valence-band top is the perfect cell's highest level, moved by r²SCAN's step from its k-point to the true top, and the gap of 1.3 eV is HSE06's by our DFT code.", "Only the nearest neighbours are listed, so longer bonds may be left out.", "The remaining notes are on the crystal's structure and ground state.", "r²SCAN puts Cu's and Ag's filled d levels too high, so such a compound's gap is typically 0.6 to 1.1 eV too narrow, and can close."], "caution": "Some of these results are doubtful; see the notes after them.", "values": {"host_band_gap_eV": 1.31, "stable_charges": [2, 0, -1], "transition_levels": [{"charges": "+2/0", "above_valence_band_eV": 0.37, "below_conduction_band_eV": 0.94}, {"charges": "0/-1", "above_valence_band_eV": 1.27, "below_conduction_band_eV": 0.04}]}, "structure": {"cell": {"a": 5.785, "c": 11.144}, "sites": [["Ag", "2a", 0, 0, 0], ["Cu", "2c", 0, 0.5, 0.25], ["Ga", "2b", 0, 0, 0.5], ["Ga", "2d", 0, 0.5, 0.75], ["Se", "8g", 0.2352, 0.2361, 0.3682]], "relaxed_in": "r²SCAN", "starting_structure": "a calculated one from the Materials Project"}, "ground_state": {"method": "r²SCAN", "program": "our DFT code", "energy_above_hull_meV_per_atom": 11, "magnetic_order": "none"}, "notes_on_the_results": {"notes": ["As the Fermi level rises through the gap, the defect's charge goes from +2 to 0, then −1. (+2/0) lies 0.37 eV above the valence-band top and 0.94 eV below the conduction-band bottom. It takes more than one electron at once (negative U), and there the charge +1 lies 0.85 eV higher. (0/−1) lies 1.27 eV above the valence-band top and 0.04 eV below the conduction-band bottom.", "Counting from the valence-band top, the study from r²SCAN's energies, in the same gap, has (+2/0) at 0.19 eV; (0/−1) at 1.19 eV.", "At a charge of +2, its 2 nearest Ga (at first 2.43 Å away) move about 0.75 Å outwards, its nearest Cu (at first 2.43 Å away) moves about 0.65 Å outwards, and its nearest Ag (at first 2.61 Å away) moves about 0.5 Å outwards. At a charge of 0, one Ag atom nearby moves 1.4 Å towards the site, and then has 2 Ga at 2.62 to 2.67 Å and 2 Se at 2.97 to 3.02 Å. At a charge of −1, with one unpaired electron and 67% of the atoms' spin on two Ga, one Ag and two Se, one Ag atom nearby moves 1.6 Å towards the site, and then has 2 Ga at 2.58 to 2.63 Å, 1 Cu at 2.94 Å and 1 Se at 3.05 Å.", "The level (0/−1) lies so near the conduction-band bottom that the charge −1 may not be stable."]}, "run_times": {"this_property": ["Our DFT code, r²SCAN single point (8 atoms, 4×4×4 k-mesh): 13 s on 4 vCPUs (Intel Xeon).", "Our DFT code, HSE06 single point with band energies (8 atoms, 75 k-points, bands at 1 k-point): 63 s on 16 vCPUs (Intel Xeon).", "Our DFT code, r²SCAN single point with band energies (8 atoms, 5×5×5 k-mesh, bands at 4 k-points): 13 s on 4 vCPUs (Intel Xeon).", "Our DFT code, r²SCAN DFPT Γ-point phonons, permittivity and Born charges with their ground state (8 atoms, 200 k-points, further k-points of its own for the field's response): 2.5 min on 16 vCPUs (AMD EPYC).", "pydefect, finite-size charge corrections, 24 runs: 1 to 4 s each on 4 vCPUs (AMD EPYC), summing to 49 s.", "Its runs, timed or not, include those on the perfect crystal, and the semilocal search for the defect's structures."]}}